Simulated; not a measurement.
{"title": "A matched pair for the selective deposition of Ni: NiCp₂, with no inhibitor, on Cu(111) and on SiO₂", "precursor": "NiCp₂ [bis(cyclopentadienyl)nickel]", "co-reactant": "H₂ [hydrogen]", "series": ["Selective deposition: NiCp₂ [bis(cyclopentadienyl)nickel], with no inhibitor, on two surfaces. The first is each member in turn, and the second is amorphous SiO₂ with 4.1 OH per nm²", "Selective deposition: each precursor, with no inhibitor, on two surfaces. The first is bare Cu(111), and the second is amorphous SiO₂ with 4.1 OH per nm²"], "method": "Plane-wave PAW DFT, on periodic slabs. Learned potentials quenched any glass and proposed the poses and paths, and r²SCAN+rVV10 refined the lowest, so it gives the structures, bond lengths and charges. The other functionals' energies are single points on those structures, with hybrids only where the slab has a gap. A lower pose or path may exist, and only a few sorts of first reaction were searched.", "known_errors": "Such calculations failed our test of whether they predict a measured selectivity. A kinetic rule, which we fixed beforehand, turned their energies into a call of growth on one surface, on the other, or with no selectivity. It was right for 22 of 50 published cases (44%), where always saying “no selectivity” is right for 25. Of the 25 selective cases it got 6 and had 3 backwards, and it called 9 of the other 25 selective. Where all the functionals agreed it was right for 19 of 38. On 24 further cases it got 11, as does that same guess. This tests the slabs, the energies and that rule together, and says nothing of any one energy's accuracy. The simpler comparisons of rates that are given here weren't tested themselves, and neither they nor the methods' agreement should be read as a forecast of whether or where a film grows. Each surface is one small, ideal patch, which is taken to stay as it is. A rate is that of the most reactive site that was found, however scarce, so a face with few such sites can seem as reactive as one with many. Steps, grain boundaries, dirt, later reactions, the precursor's decomposition in the gas and the growth of nuclei are left out, so a ratio of first steps' rates isn't a film's selectivity. This method's transition states missed our check against measurements: r²SCAN+rVV10 put 18 of 19, mostly of small molecules on silicon and metals, lower against the gas than experiments do, and was off by 0.38 eV on average (76% of their mean size, or 3.7 decades in a rate at 250 °C), and rev-vdW-DF2 by 0.30 eV (59%). A second check judged r²SCAN+rVV10's mean errors by pass marks that we fixed beforehand. Its measurements are mostly of small molecules, and its desorptions mostly of weakly bound ones, near 200 K. The 55 free-energy barriers to desorption from metals were 22% off, mostly too high, which passes, but is no better than guessing one value for all (rev-vdW-DF2 was 30% off, mostly too low, and misses). Without Au and Ag r²SCAN+rVV10's error is 32%, which would miss. The 31 on bare oxides and graphite were 18% off, which passes (rev-vdW-DF2 was 29% off, and misses). The 20 prefactors of desorption were 1.5 decades off, mostly too high, which only just passes, but is no better than guessing one value for all. The 16 free-energy barriers to a first reaction on metals were 26% off, mostly too low, which misses (rev-vdW-DF2 was 26% off, mostly too low, and misses). The 14 free-energy barriers to a layer's decomposition on metals were 51% off, mostly too high, which misses, and is no better than guessing one value for all (rev-vdW-DF2 was 50% off, and misses). The worst was four times too high, in a perfect layer that left its fragments no free site, and 3 more layers gave no value. The 10 chances that a precursor reacts at a collision were 4.2 decades off, too high in 8, which misses, and is no better than guessing one value for all (rev-vdW-DF2 was 4.0 decades off, too high in 8, and misses). About half of those references are our estimates from the dose that saturates a face, whereas the calculation is for its best site. The 12 chances that H₂ or CH₄ reacts at a collision with a metal were 1.6 decades off, too high in 12, which passes (rev-vdW-DF2 was 1.0 decades off, too high in 10, and passes). The 43 full layers' densities were 27% off, which misses. On metals the outcome was right for 42 of 43 molecules that react on heating, and 18 of 27 that leave whole, which misses. Another 5 of its slowest cases hadn't ended. No rate was checked for a precursor of Mo, Ru or Hf, on a native oxide, or for any precursor on a layer. The SiO₂ slab isn't in its lowest form. The values here count from the slab as it was prepared, unless they say otherwise.", "definitions": "Energies are electronic ones, in eV, with no zero-point term. A binding energy, a top and a reaction energy count from the surface and the molecule apart, and are negative where they lie lower. A reaction's top is its highest saddle, or what stands in for one, and its products may lie higher still. Its barrier is that top above the whole molecule's bound state, as it's given. No barrier was searched between that state and the gas or a path's start, so the desorption barrier is taken as the binding's size. A reaction's values are those of the site where its path was followed, and its product may lie lower at another. A table of the fastest reaction's rates takes each method's own fastest at each temperature. A star marks what is bound to the surface, and ·H a molecule or ligand that has taken up a hydrogen.", "rates": {"about": "Rates are by transition-state theory, from each named method's energies on r²SCAN+rVV10's structures, with a value for each temperature. The spread is the range of the methods' logarithms. rev-vdW-DF2 and optB88-vdW are close kin, so their agreement shows little. Gases are ideal, with their translation, rigid rotation, symmetry number and spin. Calculated vibrations are r²SCAN+rVV10's harmonic ones, of the whole molecule and of the surface's light atoms that it engages. A small imaginary one counts as real, and any under 50 cm⁻¹ is raised to that. Estimated vibrations come from a rule of ours, which turns a gas's rigid motions into soft vibrations and is fitted to calculated ones, so their prefactors are only typical ones. On 919 calculated states, most of them outside that fit, it misses the free energy's thermal part by 12% on average (about 13-fold in a rate at 280 °C), and by far more with bulky ligands, so it's shifted to match a like calculated state where there is one. Every site is taken to cover 0.2 nm², to match the calculated one, to ignore its neighbours and to trap each molecule that strikes it while it's empty. Desorption follows from that by detailed balance. “At once” marks a constant over kT/h, about 10¹³ s⁻¹, where this theory fails and no spread is given. A reaction's rate is how fast an unreacted site is converted for good, if that were its only reaction. A product can fall back until its by-product leaves, or until a further step uses it up, which is assumed to take a second. Only the time that a site spends unreacted is counted, so a rate can exceed that step's. An H atom that splits off an arriving molecule on a metal is assumed not to return. The rate includes the wait for a molecule, so it can't exceed the collisions, and methods that all reach that limit may still differ on the barrier. Tunnelling, other conformers and a weakly bound molecule's free gliding are left out, so the spread isn't the whole error. These are single steps on an ideal face, and not rates of growth.", "celsius": [150, 250, 350], "pressures_Pa": {"precursor": 10, "co-reactant": 100}}, "surfaces": {"Cu(111)": {"is": "bare Cu(111)", "work_function_eV": {"r²SCAN+rVV10": 4.93}}, "SiO₂": {"is": "amorphous SiO₂ with 4.1 OH per nm²", "note": "This is one patch of 1.5 nm² of one glass, whose sites differ from each other and from other patches'. It has strained small rings, and hollows about 5 Å deep.", "slab's_band_edges_from_the_vacuum_eV": {"r²SCAN+rVV10": {"highest_filled": -8.15, "lowest_empty": -1.93}, "HSE06-D3(BJ)": {"highest_filled": -9.09, "lowest_empty": -1.75}}}}, "precursor_on_the_clean_surfaces": {"SiO₂": {"cell": "1.45 nm², 101 atoms before the gas, 1×1 k-points and 540 eV", "whole_molecule": {"held_by": "no bond or hydrogen bond, going by distances", "shortest_distances_Å": {"its C to the face's H": 2.17}, "bader_charge_of_the_bound_molecule_e": 0.06, "binding_energy_eV": {"r²SCAN+rVV10": -0.85, "rev-vdW-DF2": -0.77, "optB88-vdW": -1.04, "HSE06-D3(BJ)": -0.94, "ωB97M-V": -0.88, "spread": "0.27 eV (32%)"}, "vibrations": "calculated", "desorption": {"log10_prefactor_per_second_at_250_C": 16.3, "log10_rate_constant_per_second": {"r²SCAN+rVV10": [7.5, 9.2, 10.3], "rev-vdW-DF2": [8.5, 10.0, 11.0], "optB88-vdW": [5.3, 7.4, 8.8], "HSE06-D3(BJ)": [6.5, 8.4, 9.7], "ωB97M-V": [7.2, 8.9, 10.1], "spread": [3.2, 2.6, 2.2]}}}, "fastest_reaction_by_r²SCAN+rVV10_at_250_C": {"equation": "O–H* + NiCp₂ → O–Ni(C₅H₅)* + CpH", "sort": "exchange of its C₅H₅ with the face's O–H", "lengths_at_its_top_Å": {"O–H, parting": 1.32, "H–C, forming": 1.31, "Ni–O, forming": 1.97}, "barrier_eV": {"r²SCAN+rVV10": 1.06, "rev-vdW-DF2": 1.05, "optB88-vdW": 1.04, "HSE06-D3(BJ)": 1.08, "spread": "0.04 eV (4%)"}, "reaction_energy_with_the_by_product_in_the_gas_eV": {"r²SCAN+rVV10": 0.47, "rev-vdW-DF2": 0.4, "optB88-vdW": 0.2, "HSE06-D3(BJ)": 0.28, "spread": "0.27 eV (57%)"}, "the_same_with_the_product_settled_to_a_lower_form_which_the_rates_do_not_use_eV": {"r²SCAN+rVV10": 0.27, "rev-vdW-DF2": 0.2, "optB88-vdW": -0.03, "HSE06-D3(BJ)": 0.05, "spread": "0.30 eV (111%)"}, "desorption_barrier_of_the_by_product_eV": {"r²SCAN+rVV10": 0.8, "rev-vdW-DF2": 0.71, "optB88-vdW": 0.88, "HSE06-D3(BJ)": 0.71, "spread": "0.17 eV (21%)"}, "vibrations": "calculated", "log10_prefactor_per_second_at_250_C": 12.4}}}, "co_reactant_on_the_clean_surface": {"Cu(111)": {"cell": "0.88 nm², 64 atoms before the gas, 4×4 k-points and 510 eV", "whole_molecule": {"held_by": "no bond or hydrogen bond, going by distances", "shortest_distances_Å": {"its H to the face's Cu": 2.99}, "bader_charge_of_the_bound_molecule_e": -0.01, "binding_energy_eV": {"r²SCAN+rVV10": -0.04, "rev-vdW-DF2": -0.04, "optB88-vdW": -0.06, "spread": "0.02 eV"}, "vibrations": "calculated", "desorption": {"log10_prefactor_per_second_at_250_C": 11.4, "log10_rate_constant_per_second": {"r²SCAN+rVV10": [11.9, 11.8, 11.7], "rev-vdW-DF2": [12.0, 11.9, 11.8], "optB88-vdW": [11.8, 11.7, 11.6], "spread": [0.2, 0.2, 0.2]}}}, "fastest_reaction_by_r²SCAN+rVV10_at_250_C": {"equation": "H₂ → H* + H*", "doubts": ["Some of these results are doubtful; see the notes after them."], "sort": "scission of its H–H bond", "lengths_at_its_top_Å": {"H–H, parting": 0.91}, "bader_charge_of_the_gas's_atoms_at_its_end_e": -0.6, "barrier_eV": {"r²SCAN+rVV10": 0.37, "rev-vdW-DF2": 0.57, "optB88-vdW": 0.68, "spread": "0.31 eV (84%)"}, "top_eV": {"r²SCAN+rVV10": 0.33, "rev-vdW-DF2": 0.53, "optB88-vdW": 0.62, "spread": "0.29 eV (88%)"}, "reaction_energy_eV": {"r²SCAN+rVV10": -0.73, "rev-vdW-DF2": -0.38, "optB88-vdW": -0.28, "spread": "0.45 eV (62%)"}, "vibrations": "calculated", "log10_prefactor_per_second_at_250_C": 9.6, "notes_on_the_results": {"doubts": ["By r²SCAN+rVV10 at 250 °C its H could return within a second, so its rate holds only if that H is carried off.", "Its reaction energy is that of a lower form of the product, to which no way was calculated."]}}, "log10_rate_of_the_fastest_reaction_per_site_per_second": {"r²SCAN+rVV10": [0.7, 1.4, 1.8], "rev-vdW-DF2": [-1.7, -0.6, 0.2], "optB88-vdW": [-2.8, -1.5, -0.6], "spread": [3.5, 2.9, 2.4]}}}, "run_times": {"about": "Measured hours of all the calculations that this pair draws on, most of which other records share. A card is a GPU.", "programs": ["dft", "dft", "PET-MAD-S 1.6.0", "simple-dftd3 1.7"], "r²SCAN+rVV10": {"core_hours": 846.02}, "rev-vdW-DF2": {"core_hours": 55.9}, "optB88-vdW": {"core_hours": 50.03}, "HSE06-D3(BJ)": {"core_hours": 17.85}, "ωB97M-V": {"core_hours": 14.69, "card_hours": 0.01}, "searches, and other runs": {"core_hours": 121.15, "card_hours": 0.06}}}